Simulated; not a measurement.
{"material": "amorphous Mg₀.₆Al₀.₄O₁.₂ on monolayer MoS₂", "family": "amorphous insulators on monolayer channels", "design": {"channel": "MoS2", "host": "Mg", "guest": "Al", "share": 0.4, "nitrogen": 0}, "what": "one periodic stack of amorphous Mg₀.₆Al₀.₄O₁.₂ and monolayer MoS₂, with two interfaces", "formula": "Al26Mg39Mo12H8O82S24", "method": "A stack is periodic, with one perfect trigonal prismatic sheet of 12 formula units between the two faces of a film of the insulator. The film was melted and quenched alone by the learned potential PET-MAD, with every mass set to 25 u, and four hydrogens on each face, which extra anions balance (two H₂O in an oxide). Restraints kept it within 21 Å, the anions apart, and each hydrogen on an anion near its face. That potential, with D3's dispersion, laid the sheet on the film and set the stack's height. Then r²SCAN+rVV10 relaxed its atoms for up to about eight steps at Γ, and r²SCAN at one other k-point lined up the sheet and the film's middle by the potentials at their atoms. The insulator's edges are medians over 6 cells of the glass alone, which PET-MAD quenched and r²SCAN relaxed. They are from PBE0 with 1/ε∞ of exact exchange, in one snapshot of PET-MAD's zero-point and 300 K vibrations. The sheet is cut from the 2H crystal, as r²SCAN+rVV10 relaxes that. Its edges are the free sheet's in HSE06, each moved as spin–orbit coupling moves r²SCAN's. The code is our DFT code, but for the crystal, the spin–orbit shifts and the glass's ε∞, which are VASP's.", "check_against_measurements": {"summary": "This method failed its check, against 20 barriers for holes by photoemission on MoS₂ and WS₂ of one or more layers. A change of insulator was 1.31 eV off (root mean square), where 0.5 was allowed and predicting no change gives 1.28. The values were 1.0 eV off, and the worst, one each of TiO₂ and ZnO, 2.5 eV. Three changes of channel on silica were 0.95 eV off, against 0.57. Six conduction edges by internal photoemission were from 0.4 eV too low to 1.4 eV too high. These figures are from before hydrogen was tethered to the anions in the melt. The channel's gap, which the barrier for electrons subtracts, is unchecked, as are the density, the permittivity and the bonds.", "properties": {}}, "caveats": ["The barriers rest on the dipoles of the film's faces, which the potential and the assumed amount of hydrogen set, and the standard errors leave that out. The potential feels no long-range field, and nothing keeps a film unpolarised. So a stack's barriers are for the film's middle, between faces whose own can differ by 2 eV. An insulator that is grown on a sheet may meet it quite differently, and its screening of the sheet's gap isn't included.", "A stack has a gap if r²SCAN gives it over 0.3 eV at its one k-point. The others are averaged in, and the mean is unsound if they are the majority.", "By our own rule, a cell is partly crystallised if its cations' strongest Bragg peak is over half a perfect crystal's. Glassy ones have 0.15 to 0.4 of it, and some lie between.", "The hybrid's gaps of these glasses can miss those of real films by about 2 eV either way. Silica's is 9.9 eV against a measured 8.9 (Afanas'ev and Stesmans, 2000).", "The quick quench leaves defects in some films, such as molecules of water, or silicon with under four anions."], "this_stack": {"electron_barrier_ev": 2.141, "hole_barrier_ev": 2.169, "r2scan_gap_at_one_k_point_ev": 2.069}, "mean_of_all_stacks": {"electron_barrier_ev": 2.762, "hole_barrier_ev": 1.548, "percent_with_a_gap": 100.0}, "partly_crystallised": false, "strongest_bragg_peak_of_the_cations": 0.167, "closest_pair_across_without_hydrogen": {"atoms": "S–O", "angstrom": 2.94}, "hydrogens_on_no_anion": 0, "oxygens_with_two_or_more_hydrogens": 0, "quench_ps": 14.4, "structure_from_learned_potential": {"lattice_angstrom": [[11.0, 0.0, 0.0], [-5.5, 9.526, 0.0], [0.0, 0.0, 24.964]], "sites_fractional": [["Mo", 0.1732, 0.6326, 0.0558], ["S", 0.8404, 0.2996, 0.9934], ["S", 0.839, 0.2991, 0.1172], ["Mo", 0.3425, 0.9659, 0.054], ["S", 0.0071, 0.631, 0.9928], ["S", 0.007, 0.6333, 0.1178], ["Mo", 0.1729, 0.1322, 0.0551], ["S", 0.8387, 0.7987, 0.9935], ["S", 0.8422, 0.8007, 0.1179], ["Mo", 0.3399, 0.4652, 0.057], ["S", 0.0065, 0.1336, 0.9933], ["S", 0.0075, 0.1332, 0.1178], ["Mo", 0.5071, 0.7998, 0.056], ["S", 0.173, 0.4657, 0.9945], ["S", 0.1728, 0.4665, 0.1186], ["Mo", 0.5076, 0.2994, 0.056], ["S", 0.1737, 0.965, 0.9922], ["S", 0.1756, 0.9641, 0.1147], ["Mo", 0.674, 0.6327, 0.0565], ["S", 0.3412, 0.299, 0.9943], ["S", 0.3394, 0.2972, 0.1186], ["Mo", 0.8405, 0.9671, 0.0558], ["S", 0.5073, 0.6317, 0.9949], ["S", 0.5077, 0.6338, 0.1188], ["Mo", 0.6729, 0.1328, 0.0554], ["S", 0.3406, 0.7974, 0.9928], ["S", 0.3401, 0.8006, 0.1175], ["Mo", 0.8404, 0.4665, 0.0555], ["S", 0.5088, 0.1349, 0.9927], ["S", 0.5058, 0.132, 0.1175], ["Mo", 0.0063, 0.7972, 0.0546], ["S", 0.6734, 0.4669, 0.9937], ["S", 0.6739, 0.4663, 0.1183], ["Mo", 0.0063, 0.2988, 0.056], ["S", 0.6735, 0.9665, 0.9934], ["S", 0.6739, 0.9674, 0.1182], ["O", 0.9052, 0.3326, 0.7163], ["Mg", 0.0825, 0.2002, 0.3615], ["Al", 0.7195, 0.8275, 0.5104], ["Mg", 0.5132, 0.5606, 0.8539], ["Al", 0.9399, 0.6414, 0.3946], ["Al", 0.8962, 0.7592, 0.8038], ["Mg", 0.1566, 0.0112, 0.7307], ["Al", 0.8315, 0.0253, 0.2997], ["O", 0.6246, 0.8169, 0.7611], ["Mg", 0.5137, 0.3873, 0.532], ["O", 0.9494, 0.4107, 0.2368], ["O", 0.7765, 0.22, 0.5875], ["Mg", 0.3616, 0.0497, 0.491], ["Mg", 0.0932, 0.1681, 0.6473], ["O", 0.321, 0.204, 0.7436], ["O", 0.8915, 0.7045, 0.5927], ["O", 0.4212, 0.5776, 0.3273], ["Mg", 0.8971, 0.5039, 0.7285], ["Mg", 0.2263, 0.775, 0.5552], ["O", 0.8762, 0.1198, 0.7723], ["O", 0.5596, 0.9292, 0.4037], ["Mg", 0.8298, 0.88, 0.3957], ["O", 0.8723, 0.0686, 0.368], ["Mg", 0.5202, 0.7944, 0.644], ["Al", 0.3964, 0.1661, 0.3419], ["Mg", 0.7124, 0.4882, 0.8149], ["Al", 0.8976, 0.301, 0.6453], ["O", 0.5612, 0.0902, 0.5118], ["O", 0.3718, 0.5583, 0.7943], ["O", 0.527, 0.7375, 0.878], ["Mg", 0.1418, 0.9556, 0.3912], ["Mg", 0.8604, 0.0886, 0.5821], ["O", 0.8431, 0.4517, 0.6444], ["O", 0.3846, 0.3234, 0.367], ["O", 0.7452, 0.8893, 0.5754], ["O", 0.5834, 0.2278, 0.3501], ["O", 0.5479, 0.2012, 0.6393], ["Mg", 0.7525, 0.9964, 0.7134], ["O", 0.8503, 0.4288, 0.8113], ["O", 0.7338, 0.6791, 0.496], ["Mg", 0.4881, 0.7193, 0.4076], ["Al", 0.0696, 0.4568, 0.5428], ["Al", 0.2143, 0.8109, 0.3106], ["O", 0.675, 0.0309, 0.2858], ["O", 0.3317, 0.1033, 0.4153], ["O", 0.5336, 0.7512, 0.4922], ["Al", 0.2224, 0.4681, 0.8401], ["O", 0.0643, 0.4048, 0.6106], ["Mg", 0.0005, 0.3992, 0.4208], ["O", 0.4335, 0.8326, 0.5757], ["Mg", 0.5689, 0.052, 0.5933], ["Mg", 0.3204, 0.3831, 0.7514], ["Mg", 0.1512, 0.9398, 0.8535], ["O", 0.1637, 0.3326, 0.699], ["O", 0.3614, 0.6792, 0.6954], ["O", 0.2073, 0.6483, 0.2971], ["O", 0.0484, 0.115, 0.5587], ["Mg", 0.7495, 0.0786, 0.4199], ["Al", 0.3355, 0.272, 0.4365], ["O", 0.3726, 0.2257, 0.2772], ["O", 0.1258, 0.3122, 0.8022], ["O", 0.2383, 0.349, 0.27], ["O", 0.0042, 0.5743, 0.5479], ["O", 0.061, 0.7708, 0.275], ["Al", 0.7343, 0.3659, 0.379], ["O", 0.2242, 0.9658, 0.56], ["Mg", 0.7606, 0.2176, 0.7987], ["O", 0.085, 0.6206, 0.7557], ["Mg", 0.6591, 0.6589, 0.7404], ["Al", 0.1988, 0.7111, 0.4328], ["O", 0.8177, 0.9804, 0.4696], ["O", 0.4297, 0.5873, 0.6028], ["O", 0.2762, 0.2116, 0.621], ["Mg", 0.0123, 0.1539, 0.4867], ["O", 0.3225, 0.4358, 0.888], ["O", 0.0244, 0.9372, 0.79], ["O", 0.9768, 0.3149, 0.4978], ["O", 0.9016, 0.1361, 0.6575], ["Mg", 0.4959, 0.9092, 0.4811], ["O", 0.9479, 0.8041, 0.4069], ["O", 0.5742, 0.4384, 0.6082], ["O", 0.6708, 0.7316, 0.6646], ["O", 0.2875, 0.6315, 0.406], ["O", 0.8842, 0.5042, 0.3435], ["Mg", 0.9966, 0.5728, 0.2783], ["Al", 0.4757, 0.0035, 0.813], ["O", 0.1485, 0.1053, 0.8783], ["Mg", 0.853, 0.8349, 0.6276], ["O", 0.8247, 0.6319, 0.7479], ["O", 0.7484, 0.509, 0.4196], ["Al", 0.412, 0.6741, 0.5463], ["Mg", 0.6285, 0.6783, 0.3138], ["O", 0.5814, 0.5052, 0.2786], ["Mg", 0.4291, 0.2803, 0.6692], ["O", 0.8009, 0.8522, 0.2989], ["Mg", 0.6757, 0.8935, 0.8398], ["Al", 0.4302, 0.2102, 0.7966], ["O", 0.9863, 0.1411, 0.2686], ["O", 0.5119, 0.3807, 0.8216], ["O", 0.5997, 0.9852, 0.6676], ["Mg", 0.2422, 0.5045, 0.6536], ["O", 0.0085, 0.7277, 0.8461], ["O", 0.1148, 0.0281, 0.2194], ["Al", 0.6815, 0.3539, 0.6061], ["O", 0.2845, 0.9566, 0.6971], ["Al", 0.0172, 0.2757, 0.7431], ["O", 0.0327, 0.9664, 0.6656], ["Mg", 0.4895, 0.06, 0.6987], ["Al", 0.2155, 0.1242, 0.5611], ["O", 0.8563, 0.9629, 0.8705], ["O", 0.7904, 0.2733, 0.4224], ["Mg", 0.8474, 0.6006, 0.5215], ["Mg", 0.1641, 0.9128, 0.6347], ["O", 0.3871, 0.8463, 0.7779], ["O", 0.2405, 0.583, 0.5263], ["O", 0.65, 0.7013, 0.3929], ["O", 0.5562, 0.164, 0.7676], ["Mg", 0.0595, 0.3402, 0.2682], ["Mg", 0.7541, 0.2641, 0.5057], ["Al", 0.2531, 0.5536, 0.3412], ["O", 0.1497, 0.7797, 0.3778], ["Mg", 0.2342, 0.7612, 0.7133], ["Mg", 0.0088, 0.0994, 0.828], ["Mg", 0.9913, 0.8959, 0.2759], ["O", 0.1337, 0.5466, 0.8623], ["Mg", 0.5408, 0.0278, 0.3408], ["O", 0.2938, 0.8427, 0.479], ["Al", 0.4375, 0.724, 0.7612], ["O", 0.4783, 0.4453, 0.4619], ["Al", 0.9713, 0.6119, 0.6131], ["O", 0.1516, 0.212, 0.4338], ["O", 0.021, 0.5818, 0.4429], ["O", 0.3517, 0.0499, 0.8346], ["O", 0.3561, 0.9818, 0.3183], ["O", 0.7026, 0.3962, 0.5353], ["Al", 0.1885, 0.1658, 0.2666], ["Al", 0.0291, 0.5845, 0.8232], ["Al", 0.4021, 0.4031, 0.3027], ["O", 0.1411, 0.7199, 0.636], ["O", 0.6346, 0.047, 0.8408], ["O", 0.126, 0.0575, 0.3287], ["O", 0.0948, 0.3882, 0.3516], ["Al", 0.6416, 0.5766, 0.4391], ["O", 0.339, 0.215, 0.5097], ["O", 0.4895, 0.4765, 0.7035], ["O", 0.7152, 0.6685, 0.8273], ["Al", 0.5514, 0.5624, 0.6418], ["H", 0.6161, 0.4533, 0.2596], ["H", 0.9179, 0.3896, 0.2003], ["H", 0.6673, 0.0658, 0.2514], ["H", 0.1777, 0.0001, 0.2046], ["H", 0.8689, 0.9378, 0.9059], ["H", 0.4549, 0.7416, 0.898], ["H", 0.3014, 0.4383, 0.9251], ["H", 0.2267, 0.188, 0.8929]]}, "structure_after_r2scan": {"lattice_angstrom": [[11.0, 0.0, 0.0], [-5.5, 9.526, 0.0], [0.0, 0.0, 24.964]], "sites_fractional": [["Mo", 0.1688, 0.5948, 0.0558], ["S", 0.8356, 0.2605, 0.993], ["S", 0.8341, 0.26, 0.1181], ["Mo", 0.3367, 0.9273, 0.0544], ["S", 0.0023, 0.5934, 0.9925], ["S", 0.0023, 0.5955, 0.118], ["Mo", 0.1686, 0.094, 0.0555], ["S", 0.8344, 0.7606, 0.9929], ["S", 0.8374, 0.7618, 0.1183], ["Mo", 0.3356, 0.427, 0.0569], ["S", 0.0022, 0.095, 0.9935], ["S", 0.0024, 0.0942, 0.1184], ["Mo", 0.5025, 0.7606, 0.056], ["S", 0.1677, 0.427, 0.9947], ["S", 0.1683, 0.4279, 0.119], ["Mo", 0.5022, 0.2606, 0.0559], ["S", 0.1689, 0.9277, 0.9919], ["S", 0.1702, 0.9257, 0.1161], ["Mo", 0.6693, 0.5942, 0.0564], ["S", 0.3358, 0.2611, 0.9937], ["S", 0.335, 0.2592, 0.1189], ["Mo", 0.8357, 0.9281, 0.0559], ["S", 0.5027, 0.5932, 0.9944], ["S", 0.5028, 0.5945, 0.1192], ["Mo", 0.6684, 0.0937, 0.0555], ["S", 0.3361, 0.7593, 0.9926], ["S", 0.3357, 0.7618, 0.1181], ["Mo", 0.8359, 0.4279, 0.0556], ["S", 0.5035, 0.0955, 0.9924], ["S", 0.5012, 0.0928, 0.1179], ["Mo", 0.002, 0.7602, 0.0547], ["S", 0.6688, 0.4279, 0.9933], ["S", 0.6692, 0.4271, 0.1186], ["Mo", 0.0015, 0.2601, 0.0563], ["S", 0.6686, 0.9272, 0.9932], ["S", 0.669, 0.9278, 0.1185], ["O", 0.9097, 0.3459, 0.7165], ["Mg", 0.0915, 0.2109, 0.3614], ["Al", 0.7197, 0.8377, 0.5101], ["Mg", 0.5148, 0.5682, 0.8549], ["Al", 0.9414, 0.6496, 0.3938], ["Al", 0.8984, 0.7669, 0.8051], ["Mg", 0.1576, 0.0223, 0.7316], ["Al", 0.8349, 0.0341, 0.2982], ["O", 0.625, 0.8249, 0.7627], ["Mg", 0.514, 0.3972, 0.5316], ["O", 0.955, 0.4199, 0.235], ["O", 0.7751, 0.2319, 0.5883], ["Mg", 0.3618, 0.0597, 0.4907], ["Mg", 0.0925, 0.1773, 0.647], ["O", 0.3234, 0.2147, 0.7444], ["O", 0.89, 0.7141, 0.5929], ["O", 0.422, 0.5839, 0.3234], ["Mg", 0.9004, 0.5153, 0.7294], ["Mg", 0.2248, 0.7834, 0.5544], ["O", 0.8758, 0.1298, 0.7731], ["O", 0.5634, 0.9412, 0.403], ["Mg", 0.8316, 0.8888, 0.3951], ["O", 0.878, 0.0786, 0.3663], ["Mg", 0.5197, 0.8035, 0.644], ["Al", 0.3942, 0.1746, 0.3408], ["Mg", 0.7159, 0.4982, 0.8168], ["Al", 0.8988, 0.3131, 0.6457], ["O", 0.5619, 0.1011, 0.5118], ["O", 0.3736, 0.5682, 0.7955], ["O", 0.5296, 0.7428, 0.883], ["Mg", 0.1437, 0.9627, 0.3902], ["Mg", 0.8588, 0.0998, 0.5826], ["O", 0.8434, 0.462, 0.6445], ["O", 0.3731, 0.3277, 0.3649], ["O", 0.7444, 0.9005, 0.575], ["O", 0.5824, 0.2395, 0.3496], ["O", 0.5472, 0.2105, 0.6394], ["Mg", 0.7517, 0.0065, 0.7138], ["O", 0.8528, 0.4371, 0.8142], ["O", 0.7333, 0.6891, 0.4952], ["Mg", 0.492, 0.7322, 0.4081], ["Al", 0.0697, 0.4674, 0.5426], ["Al", 0.2163, 0.8194, 0.3091], ["O", 0.6798, 0.0445, 0.2862], ["O", 0.3322, 0.1133, 0.4146], ["O", 0.5339, 0.7624, 0.4919], ["Al", 0.224, 0.4761, 0.8406], ["O", 0.0648, 0.4151, 0.6104], ["Mg", 0.0032, 0.4077, 0.4194], ["O", 0.4325, 0.8426, 0.5758], ["Mg", 0.567, 0.0611, 0.5935], ["Mg", 0.3216, 0.3932, 0.7513], ["Mg", 0.1529, 0.9484, 0.854], ["O", 0.1643, 0.3416, 0.6994], ["O", 0.3612, 0.6878, 0.696], ["O", 0.2099, 0.6573, 0.2953], ["O", 0.0479, 0.1242, 0.5593], ["Mg", 0.7545, 0.0892, 0.4182], ["Al", 0.3351, 0.2811, 0.4358], ["O", 0.3753, 0.2342, 0.2753], ["O", 0.1259, 0.3208, 0.8027], ["O", 0.2407, 0.3563, 0.265], ["O", 0.0058, 0.5863, 0.5477], ["O", 0.0633, 0.7792, 0.273], ["Al", 0.7355, 0.3759, 0.3778], ["O", 0.2248, 0.9754, 0.5603], ["Mg", 0.7614, 0.225, 0.802], ["O", 0.087, 0.6301, 0.7582], ["Mg", 0.6613, 0.6691, 0.7403], ["Al", 0.2017, 0.7204, 0.4311], ["O", 0.8184, 0.989, 0.4685], ["O", 0.4329, 0.5999, 0.6028], ["O", 0.276, 0.2212, 0.6212], ["Mg", 0.0123, 0.1633, 0.4873], ["O", 0.323, 0.4384, 0.8874], ["O", 0.0241, 0.9458, 0.7916], ["O", 0.9754, 0.3241, 0.4978], ["O", 0.9009, 0.1466, 0.6579], ["Mg", 0.4981, 0.9216, 0.4803], ["O", 0.9495, 0.8126, 0.4055], ["O", 0.5749, 0.4477, 0.6083], ["O", 0.6729, 0.743, 0.665], ["O", 0.2916, 0.6424, 0.4038], ["O", 0.8859, 0.5131, 0.3421], ["Mg", 0.9996, 0.581, 0.2774], ["Al", 0.4759, 0.0122, 0.8141], ["O", 0.1452, 0.1104, 0.8815], ["Mg", 0.8544, 0.8469, 0.6273], ["O", 0.8254, 0.6397, 0.75], ["O", 0.7513, 0.5194, 0.4186], ["Al", 0.4124, 0.6852, 0.5463], ["Mg", 0.6301, 0.6854, 0.3126], ["O", 0.5852, 0.5106, 0.2791], ["Mg", 0.4311, 0.2929, 0.6682], ["O", 0.8025, 0.8604, 0.2972], ["Mg", 0.6735, 0.899, 0.8421], ["Al", 0.4333, 0.221, 0.7969], ["O", 0.9882, 0.1448, 0.2646], ["O", 0.5157, 0.3908, 0.8228], ["O", 0.5979, 0.9933, 0.6684], ["Mg", 0.2429, 0.5133, 0.6534], ["O", 0.0106, 0.7362, 0.8479], ["O", 0.1235, 0.0335, 0.2171], ["Al", 0.6826, 0.3617, 0.6055], ["O", 0.2846, 0.9655, 0.6985], ["Al", 0.0174, 0.285, 0.7435], ["O", 0.0336, 0.9766, 0.6666], ["Mg", 0.4898, 0.0708, 0.6993], ["Al", 0.216, 0.1341, 0.5612], ["O", 0.8544, 0.9824, 0.8746], ["O", 0.7926, 0.2829, 0.4206], ["Mg", 0.847, 0.6115, 0.522], ["Mg", 0.1655, 0.9227, 0.6356], ["O", 0.3876, 0.854, 0.7799], ["O", 0.2412, 0.5923, 0.5261], ["O", 0.6505, 0.71, 0.3918], ["O", 0.5578, 0.1723, 0.7688], ["Mg", 0.0612, 0.3449, 0.2667], ["Mg", 0.7538, 0.275, 0.5046], ["Al", 0.2567, 0.5632, 0.3393], ["O", 0.1515, 0.7879, 0.3761], ["Mg", 0.2339, 0.7698, 0.7144], ["Mg", 0.008, 0.1091, 0.8294], ["Mg", 0.9933, 0.9045, 0.2745], ["O", 0.1372, 0.5551, 0.8649], ["Mg", 0.5427, 0.0405, 0.3407], ["O", 0.2948, 0.8525, 0.4777], ["Al", 0.438, 0.7329, 0.7614], ["O", 0.4807, 0.4521, 0.4599], ["Al", 0.9709, 0.6225, 0.6132], ["O", 0.1512, 0.2218, 0.4345], ["O", 0.0247, 0.5902, 0.4412], ["O", 0.3531, 0.0613, 0.8355], ["O", 0.3573, 0.9908, 0.3172], ["O", 0.703, 0.4068, 0.5348], ["Al", 0.1909, 0.1733, 0.264], ["Al", 0.0314, 0.5922, 0.8255], ["Al", 0.4023, 0.4106, 0.3003], ["O", 0.1396, 0.729, 0.6371], ["O", 0.6325, 0.0532, 0.8434], ["O", 0.1301, 0.066, 0.3269], ["O", 0.0988, 0.3965, 0.3493], ["Al", 0.6437, 0.586, 0.4381], ["O", 0.3388, 0.2244, 0.5095], ["O", 0.491, 0.4881, 0.7034], ["O", 0.7197, 0.6802, 0.8305], ["Al", 0.5547, 0.5738, 0.6415], ["H", 0.6211, 0.4544, 0.2644], ["H", 0.9004, 0.3814, 0.2031], ["H", 0.6668, 0.0717, 0.251], ["H", 0.1874, 0.0007, 0.2083], ["H", 0.8752, 0.9478, 0.9064], ["H", 0.4493, 0.7434, 0.8977], ["H", 0.2968, 0.4333, 0.9243], ["H", 0.2301, 0.1949, 0.8908]]}, "definitions": "The barrier for holes is the channel's valence edge less the insulator's, and that for electrons is the insulator's conduction edge less the channel's. By our own rule, the glass's valence edge passes over one filled level for every 20 anions, which in oxides usually puts it 0.2 to 0.7 eV under the highest, and with nitrogen can put it further. Its conduction edge passes over up to as many empty levels that are spread over fewer than ten atoms.", "run_times": ["r²SCAN and HSE06 on the channel in our DFT code, 2 runs (3 to 12 atoms): 8 to 30 s each on 16 vCPUs (AMD EPYC, Intel Xeon).", "melt, quench and vibrations of the glass with PET-MAD, 6 runs (132 atoms): 1,480 to 3,333 s each on 4 vCPUs (AMD EPYC, Intel Xeon).", "r²SCAN relaxation of the glass in our DFT code, 6 runs (132 atoms): 103 to 296 s each on 16 vCPUs (AMD EPYC).", "levels of the glass in our DFT code, once with HSE06 and twice with dielectric-dependent PBE0, 6 runs (132 atoms): 271 to 443 s each on 16 vCPUs (AMD EPYC).", "melt and quench of the film with PET-MAD, 16 runs (155 atoms): 2,309 to 3,369 s each on 4 vCPUs (AMD EPYC).", "relaxation of the sheet on the film with PET-MAD and D3, 16 runs (191 atoms): 580 to 854 s each on 4 vCPUs (AMD EPYC).", "r²SCAN+rVV10 relaxation of the stack in our DFT code, 16 runs (191 atoms): 63 to 221 s each on 16 vCPUs (AMD EPYC, Intel Xeon)."]}